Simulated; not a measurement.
{"formula": "Sr3CaCu", "space_group": "Pm-3m", "property": "plasma frequency and Fermi velocity", "method": {"name": "r²SCAN", "program": "The DFT code and BoltzTraP2 26.3.1", "known_error": "In our tests on 28 metals, its plasma frequencies missed the measured ones by 13% in the median and were mostly too high, most of all in the magnets Fe and FeSn, at 1.7 and 2.6 times the measured."}, "notes": ["BoltzTraP2 interpolated the bands from 110 irreducible k-points. The sums over the Fermi surface are at 300 K, without spin–orbit coupling. The plasma frequency is Drude's, unscreened. All electrons are taken to have one mean free path λ, which isn't calculated. Correlations that make electrons heavier are left out.", "These are the figures of the magnetic order that is given, and can change much with that order."], "caution": "The crystal's structure or ground state is in some doubt; see the notes after the results.", "values": {"plasma_frequency_eV": 3.41, "rms_fermi_velocity_1e5_m_per_s": 5.3, "resistivity_times_mean_free_path_1e-16_ohm_m2": 23.1, "spin_polarisation_of_current_percent": 0}, "structure": {"cell": {"a": 6.086}, "sites": [["Sr", "3c", 0, 0.5, 0.5], ["Ca", "1a", 0, 0, 0], ["Cu", "1b", 0.5, 0.5, 0.5]], "relaxed_in": "r²SCAN", "starting_structure": "a calculated one from the Alexandria database"}, "ground_state": {"method": "r²SCAN", "program": "dft", "energy_above_hull_meV_per_atom": 81, "magnetic_order": "ferromagnetic"}, "notes_on_the_results": {"notes": ["The mean plasma frequency is 2.41 eV for the majority spin and 2.42 eV for the minority spin, which add in squares. In these sums the two spins have 0.34 and 0.38 states per eV and atom, with root-mean-square velocities of 5.43 and 5.18 × 10⁵ m/s. With one relaxation time, the current's spin polarisation is 0%.", "The remaining notes are on the crystal's structure and ground state.", "DFT often gives a metal weak moments that the real one lacks, so this one's may not be real."]}, "run_times": {"this_property": ["r²SCAN single point with band energies, 2 runs (5 atoms, 500 k-points, spin-polarised): 22 s (bands at 28 k-points) and 26 s (bands at 56 k-points) on 4 vCPUs (AMD EPYC).", "r²SCAN single point with band energies, 3 runs (5 atoms, 500 k-points, spin-polarised): from 17 s to 22 s (both of those: bands at 320 k-points) on 16 vCPUs (Intel Xeon), summing to 56 s.", "BoltzTraP2, band interpolation and Boltzmann transport, 3 runs (5 atoms, 11 bands): from 3 s (28 irreducible k-points) to 4 s (110 irreducible k-points) on 4 vCPUs (AMD EPYC), summing to 11 s.", "Together these used 19 vCPU-minutes."]}}